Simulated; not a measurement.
{"formula": "Er5Mg24", "space_group": "I-43m", "property": "surface energy and work function", "of": {"face": "(1 1 0)", "termination": "2 Mg, with ErMg2 at 0.14 Å beneath it as cut"}, "method": {"name": "r²SCAN on a slab", "program": "our DFT code", "known_error": "In our r²SCAN tests, work functions were 0.2 eV too low on average and up to 0.7 (37 faces of 16 crystals), and five elements' mean surface energies within 21% of measurement; compounds' are untested."}, "notes": ["The surface stress is rough: in our test on one face of a metal, it went from 0.8 to 1.9 N/m with the mesh and the thickness.", "The cut breaks 27.1 Mg–Mg (2.94 to 3.40 Å) and 13.6 Er–Mg (3.21 to 3.64 Å) bonds per nm², for the two new faces together.", "The slab is bare and stoichiometric. A learned potential (PET-OMat) chose its cut and starting positions, from which r²SCAN relaxed it. A reconstruction may have been missed, and no other thickness was tried.", "The remaining notes are on the crystal's structure and ground state.", "Er is calculated as trivalent, with its 4f electrons held in the core, so their moment and levels are left out. Its PAW file is pslibrary's, regenerated with an added f projector that was set by agreement with VASP."], "values": {"surface_energy_J_per_m2": 0.86, "work_function_eV": 3.49, "tensile_surface_stress_averaged_over_directions_N_per_m": 0.3, "outer_atoms_move_out_from_slab_middle_A": {"Mg": -0.2}}, "structure": {"cell": {"a": 11.189}, "sites": [["Er", "2a", 0, 0, 0], ["Er", "8c", 0.1864, 0.1864, 0.1864], ["Mg", "24g", 0.0902, 0.0902, 0.7189], ["Mg", "24g", 0.1436, 0.1436, 0.467]], "relaxed_in": "r²SCAN", "starting_structure": "a calculated one from the Materials Project", "slab": {"atoms": 58, "thickness_A": 15.8, "surface_cell": {"a": 9.69, "b": 9.69, "gamma": 109.5}}}, "ground_state": {"method": "r²SCAN", "program": "our DFT code", "energy_above_hull_meV_per_atom": 0, "magnetic_order_without_4f_moments": "none"}, "run_times": {"this_property": ["The learned potential PET-OMat, first guess at the structure, which DFT may not use (29 atoms): 8 s on 4 vCPUs (AMD EPYC).", "The learned potential PET-OMat, screening and relaxations of candidate slabs, 4 runs: from 46 s (at most 112 atoms, 1 face) to 2.6 min (at most 196 atoms, 4 faces) on 16 vCPUs, summing to 5.8 min.", "Our DFT code, r²SCAN relaxation in a fixed cell, 6 runs (cell with vacuum): from 43 s (58 atoms, 16 k-points, 4 steps) to 5.7 min (87 atoms, 12 k-points, 5 steps) on 16 vCPUs, summing to 15 min.", "Our DFT code, r²SCAN single point, 9 runs: from 65 s (58 atoms, 25 k-points, cell with vacuum) to 9.3 min (87 atoms, 24 k-points, cell with vacuum) on 16 vCPUs, summing to 33 min.", "Together these used 14 vCPU-hours.", "These runs were for 6 cuts of its faces together."]}}